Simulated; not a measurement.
{"formula": "Cr2IrN", "space_group": "R3m", "property": "Mössbauer parameters", "of": {"nucleus": "193Ir"}, "method": {"name": "r²SCAN", "program": "dft", "known_error": "These runs use the DFT code's usual PAW data, as the ground state did."}, "notes": ["The hyperfine field rests on the calculated magnetic order, leaves out its orbital and dipolar parts, which can be as large, and isn't given as a value. It has hardly been tested at this nucleus, and may be several times off.", "Spin–orbit coupling is left out, which can move the gradients at and beside Ir. In our tests it moved some heavy elements' by next to nothing, and Bi's in Bi₂Se₃ by over half.", "The gradients are those of the magnetic state, whose order, uneven filling of the orbitals or slight distortion can give a site a gradient or an asymmetry that the structure's symmetry forbids.", "The remaining notes are on the crystal's structure and ground state.", "r²SCAN can give a metal moments that are too large, or that the real one lacks, and can choose the wrong order."], "caution": "The crystal's structure or ground state is in some doubt; see the notes after the results.", "values": {"sites": {"Ir": {"isomer_shift_mm_per_s": 0.59, "quadrupole_splitting_mm_per_s": -0.97, "Vzz_1e21_V_per_m2": -6.18, "asymmetry": 0.33, "Vzz_axis": "at 33° to its shortest bond (to Cr)", "contact_hyperfine_field_T": null}}}, "structure": {"cell": {"a": 2.767, "c": 20.135}, "sites": [["Cr", "3a", 0, 0, 0], ["Cr", "3a", 0, 0, 0.2121], ["Ir", "3a", 0, 0, 0.4405], ["N", "3a", 0, 0, 0.6048]], "relaxed_in": "r²SCAN", "starting_structure": "a calculated one from the Alexandria database"}, "ground_state": {"method": "r²SCAN", "program": "dft", "energy_above_hull_meV_per_atom": 110, "magnetic_order": "antiferromagnetic"}, "notes_on_the_results": {"notes": ["The parameters are for atoms at rest. Velocities are for the γ ray of 73 keV. The splitting has the sign of eQVzz, for the ground level's tabulated quadrupole moment Q of +751 mb (Stone, IAEA, INDC(NDS)-0833, 2021).", "At Ir, a coarser mesh of k-points changes the quadrupole splitting by 0.11 mm/s.", "At Ir the calculation gives a contact hyperfine field of size 1.3 T.", "By Löwdin's projections in the DFT code, Ir's d orbitals hold 7.91 electrons, and dxy + dx²−y² − (dxz + dyz)/2 − dz² is −0.12, with z along the axis of Vzz. These counts move charge from anions to cations, so they compare only between sites with like neighbours, and to about 0.03 electron. A positive imbalance makes Vzz more positive, but uneven p orbitals, which aren't counted, often outweigh it.", "The isomer shift is against Ir metal, from the density at the nucleus by a straight line that is fitted to the measured shifts of 7 sites. So few sites make the known error itself unsure, and five of them are complex ions, which we calculated in salts of our own choice.", "The remaining notes are on the crystal's structure and ground state.", "In its magnetic order, a distortion strains the crystal by up to 0.6% and shifts atoms by up to 0.08 Å, which is averaged out in the structure that is given."]}, "run_times": {"this_property": ["r²SCAN single point with electric field gradients (16 atoms, 1,056 k-points, spin-polarised): 2.1 min on 16 vCPUs (Intel Xeon).", "r²SCAN single point with electric field gradients on a coarser k-mesh as a check (16 atoms, 540 k-points, spin-polarised): 64 s on 16 vCPUs (Intel Xeon).", "r²SCAN single point (16 atoms, 1,568 k-points, spin-polarised): 5.1 min on 16 vCPUs (AMD EPYC).", "Together these used 2.2 vCPU-hours."]}}